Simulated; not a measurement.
{"formula": "Cu11Ga", "space_group": "Cmmm", "property": "optical response and colour of a metal", "method": {"name": "r²SCAN", "program": "dft", "known_error": "In our tests on 21 metals, its reflectance near 633 nm missed the measured one by 4 percentage points in the median, but by 19 to 28 in copper, TiN and AuAl₂, and in an earlier test by 38 in VN."}, "notes": ["The spectrum is that of independent particles, without local fields or spin–orbit coupling. The free electrons' damping isn't calculated, but taken as 0.1 eV. The transitions between bands are smeared by 0.1 eV, and their lifetimes, which would smooth peaks and dips, are left out.", "A reflectance is a flat surface's at normal incidence, and the colour is that of its mirror reflection in daylight. They and ε are means over polarisations. The film is free-standing and has that mean ε, and the sunlight is AM1.5G. The sphere is far smaller than the wavelength, and a value for a range is a mean over photon energy.", "r²SCAN puts the filled d bands of Cu too high, so any transitions from them begin too low, in a true metal by some tenths of an eV.", "The lowest plasmon is taken as the first energy at which ε₁ rises through zero with an ε₂ under 2, or under 5 if that zero is sharp. The strongest peak of energy loss can lie far higher. Over 8 eV ε₁ often grazes zero, so the plasmon can be many eV wide, and another zero could have counted. Its energy hasn't been tested against measurement."], "values": {"unscreened_plasma_energy_of_free_electrons_eV": 8.04, "least_unscreened_plasma_energy_over_polarisations_eV": 7.84, "polarisation_of_plasmon_and_onset": "none, as they are those of the mean ε", "lowest_plasmon_eV": 10.8, "interband_onset_eV": null, "reflectance_percent": {"450 nm": 58, "550 nm": 67, "633 nm": 79, "650 nm": 83}, "permittivity_at_633_nm": {"ε1": -12, "ε2": 6.0}, "interband_ε2": {"0.5 eV": 73, "0.75 eV": 24, "1 eV": 9.3, "1.25 eV": 4.7, "1.5 eV": 3.1, "2 eV": 5.6, "3 eV": 6.6, "5 eV": 6.6}, "plasmonic_quality_−ε1/ε2_at_633_nm": 2.0, "colour_CIELAB": {"L*": 86, "a*": 4, "b*": 9, "C*": 10}, "sunlight_absorbed_by_an_opaque_piece_percent": 18, "daylight_through_a_10_nm_film_percent": 42, "width_of_hyperbolic_range_eV": 0.0, "absorption_of_a_small_sphere_in_water_um2_per_um3": {"400 to 700 nm": 28, "700 to 1350 nm": 0.91}, "mean_interband_ε2_from_800_to_2500_nm": 17}, "structure": {"cell": {"a": 3.615, "b": 10.785, "c": 7.19}, "sites": [["Cu", "2a", 0, 0, 0], ["Cu", "4i", 0, 0.3333, 0], ["Cu", "4j", 0, 0.3322, 0.5], ["Cu", "4l", 0, 0.5, 0.2459], ["Cu", "8n", 0, 0.1677, 0.2474], ["Ga", "2d", 0, 0, 0.5]], "relaxed_in": "r²SCAN", "starting_structure": "a guess, made by putting other elements into another crystal's structure, and relaxing or resizing it with learned potentials"}, "ground_state": {"method": "r²SCAN", "program": "dft", "energy_above_hull_meV_per_atom": 4, "magnetic_order": "none"}, "notes_on_the_results": {"notes": ["The free electrons' plasma energy is 8.04 eV (8.2 along a, 7.8 along b and 8.1 along c). With the transitions between bands, the lowest plasmon lies at 10.80 eV, where the mean ε₁ rises through zero and ε₂, with the free electrons' part, is 1.8.", "Up to 8 eV, the mean ε₂ of the transitions between bands has a local peak of 7.4 at 2.4 eV. It is already over 1 at 0.3 eV, the lowest energy that is looked at, so no onset is given. A clear window, in which it stays under 1 just above the plasmon, is looked for only where the plasmon lies under 5 eV.", "The absorption of a small sphere of it in water has no strong, clear peak between 0.5 and 5 eV, but rises to 67 μm² per μm³ by 5 eV. The sphere's plasmon needs ε₁ near −3.5 and a small ε₂."]}, "run_times": {"this_property": ["r²SCAN single point with independent-particle optics (12 atoms, 432 k-points, 216-point k-mesh for the optics, 160 bands, k·p interpolation between the k-points): 2.4 min on 4 vCPUs (AMD EPYC)."]}}